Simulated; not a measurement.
{"formula": "Ba2CdUO6", "space_group": "C2/m", "property": "refractive index and optical absorption", "method": {"name": "r²SCAN by independent particles, moved to HSE06's gap, without excitons, local fields, phonons or spin–orbit coupling", "program": "dft", "known_error": "In our tests on 54 crystals with direct gaps over 1.2 eV, it missed the refractive index measured below the gap by 3% on average, while Abbe numbers were about a quarter too high, and absorption near the edge was often only half the measured."}, "notes": ["With an empty 5f shell, the real absorption can begin far under HSE06's gap. UO₃'s begins about 1 eV under it (Wei et al., Chem. Sci. 16, 6744, 2025), and uranyl salts absorb from 2.5 eV (Skrodzki et al., Sci. Rep. 8, 11629, 2018), though our HSE06 gives UO₂F₂ a gap of 5.0 eV. If p, d or f levels of uranium form a band edge, spin–orbit coupling mixes them, which can brighten a weak or forbidden transition, though not one that parity forbids. r²SCAN misplaces the f levels of uranium, so the transitions from or to them are unreliable.", "The onsets share the error of HSE06's gap. In our three tests on gaps that end in an empty f level, HSE06 without spin–orbit coupling lay 0 to 1.1 eV above the measured optical gap.", "Coordinates of k are in the reciprocal axes of the conventional cell.", "The remaining notes are on the crystal's structure and ground state.", "Where empty 5f levels set the gap, that in r²SCAN can be far narrower than a hybrid functional's, and we haven't tested it against measurement.", "With spin–orbit coupling a gap in r²SCAN is usually too narrow, so it needn't be nearer the real one than the gap without."], "caution": "Some of these results are doubtful; see the notes after them.", "values": {"refractive_index_at_long_wavelengths": 2.01, "electronic_permittivity": 4.06, "refractive_index_at_589_nm": 2.06, "refractive_index_at_589_nm_by_polarisation": {"along b": 2.05, "nearly perpendicular to the bc plane": 2.05, "at 9° from c": 2.07}, "birefringence_at_long_wavelengths": 0.021, "birefringence_at_589_nm": 0.023, "abbe_number": 33, "onset_of_direct_absorption_at_1_per_μm_eV": 4.57, "onset_above_band_gap_eV": 0.93, "onset_of_direct_absorption_at_10_per_μm_eV": 5.18, "direct_absorption_at_589_nm_per_μm": 0, "efficiency_of_an_ideal_solar_cell_0.5_μm_thick_by_direct_absorption_percent": 0.1}, "structure": {"cell": {"a": 10.574, "b": 6.078, "c": 6.162, "beta": 125.62}, "sites": [["Ba", "4i", 0.251, 0, 0.7455], ["Cd", "2a", 0, 0, 0], ["U", "2d", 0, 0.5, 0.5], ["O", "4i", 0.2635, 0, 0.1942], ["O", "8j", 0.0376, 0.2609, 0.3011]], "relaxed_in": "r²SCAN", "starting_structure": "a calculated one from the Alexandria database"}, "ground_state": {"method": "r²SCAN", "program": "dft", "energy_above_hull_meV_per_atom": 0, "magnetic_order": "none"}, "notes_on_the_results": {"notes": ["Every transition is moved up by 1.62 eV, which makes the least direct gap 3.65 eV, as in HSE06. That is also its band gap, to within 0.02 eV.", "The transition across r²SCAN's least direct gap, at the zone-boundary point k = (0.5, 0.5, 0), is forbidden or nearly so: its Kane energy 2|p|²/m is under 0.01 eV. No transition at that point up to 3.0 eV higher has a mean Kane energy of 1 eV.", "Direct absorption that is under 1 per μm, but can still matter in a thick piece, begins at the least direct gap of 3.65 eV.", "The polarisations' onsets lie close together: their spread, from where one reaches 1 per μm to where all do, is 0.05 eV.", "Up to 11 eV, the mean ε₂, smoothed by 0.1 eV, has 6 peaks, of which the lowest in energy and the most prominent are 3.3 at 5.6 eV, 4.4 at 7.0 eV, 4.8 at 7.5 eV and 4.6 at 10.4 eV.", "Spin–orbit coupling, which is left out, narrows the least direct gap by 0.28 eV, and may move the onsets by as much."]}, "run_times": {"this_property": ["HSE06 single point with band energies (10 atoms, 4×4×4 k-mesh, bands at 3 k-points): 84 s on 16 vCPUs (Intel Xeon).", "r²SCAN single point with independent-particle optics (10 atoms, 5×5×5 k-mesh, 101 bands, k·p interpolation between the k-points): 66 s on 4 vCPUs (Intel Xeon).", "r²SCAN single point with independent-particle optics (10 atoms, 5×5×5 k-mesh, 1 k-point for the optics, 38 empty bands): 27 s on 4 vCPUs (Intel Xeon).", "Together these used 29 vCPU-minutes."]}}